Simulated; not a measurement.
{"property": "formation energy and charge levels of a defect in a 2D semiconductor or insulator", "host": "monolayer WS₂ (2H)", "formula": "WS2", "defect": "Nb on a site of W beside C on a site of S", "symbol": "Nb_W–C_S", "series": ["Atoms on a site of W, beside C on a site of S, in monolayer WS₂, with what is put in changing", "Monolayers with Nb on the site of a cation beside C on the site of an anion, with the host changing"], "method": "Plane-wave PAW DFT in our DFT code, on a free-standing monolayer that repeats only in its plane, with no symmetry and no vibrations. r²SCAN+rVV10 made 73 rough relaxations in a cell of 48 sites at one k-point, from different sites, remade bonds, random moves and net spins, and from the lowest neutral shapes among 120 relaxations in the learned potential PET-MAD and in another. r²SCAN+rVV10 relaxed the lowest few at each charge in the main cell of 108 sites at Γ, and HSE06, which has no dispersion here, relaxed the lowest few of those, and each charge's shape at the next. r²SCAN+rVV10 also tried HSE06's lowest. rev-vdW-DF2 relaxed only r²SCAN+rVV10's lowest, or failing that HSE06's. Each of these three functionals has its own lattice, which is held. Forces were brought under 0.025 eV/Å. The charges from −2 to +2 were tried. The screened hybrid is a single point on HSE06's structure. It is r²SCAN with a share of exact exchange that follows the sheet's calculated screening, from 7% at short range to 100% at long range. Spin–orbit coupling is only in the values that name it, which are single points with any moment along the normal. Each listed charge's lowest state in the main cell was tested by our DFT code's search for lower electronic states. A charged cell is corrected to a lone defect by our own form of the dielectric-slab correction (after Komsa and others, Phys. Rev. X 4, 031044), with r²SCAN+rVV10's static polarisabilities and the far atoms' potentials. The large cell has 243 sites.", "lab_check_and_known_error": "This kind missed its lab check for levels, sites and ionisation energies, and passed it for the type of doping. The levels were measured by tunnelling in Mo and W dichalcogenides on substrates, while these sheets are free, and are themselves uncertain by 0.1 to 0.35 eV. With spin–orbit shifts added, HSE06's one-electron levels missed 21 measured depths by 0.30 eV on average (14% of the gap, against a mark of 10%), mostly by being shallower, and ordered 87% of clearly different pairs rightly. Its charge transition levels missed 12 by 0.29 eV (15%), the screened hybrid's by 0.27 (14%), and both ordered only 55% rightly. HSE06 had the measured type of doping in 24 of 26 cases, and the site, shape or spin in 10 of 14, some of them measured on thicker crystals, and two hosts' ionisation energies missed by 3% on average. Before doubtful measurements were set aside those were 25 of 29, 10 of 15 and, for three hosts, 6%. No formation energy was checked against a measurement. In r²SCAN+rVV10, and mostly in Mo and W dichalcogenides, a cell about twice as large moved formation energies and levels by 0.02 eV on average (under 1% of the mean energy or gap), though a shallow carrier's can move by 0.2. In that functional VASP repeated 49 formation energies to 0.02 eV on average (0.7% of their mean size), and 99 levels to under 0.01 eV (0.3% of the gap). In 59 cases from across this kind, a search with three times the starts found an HSE06 state that was over 0.1 eV lower (4% of a typical gap) at 10 of 195 charges, by up to 0.85 eV, though at none in a Mo or W dichalcogenide.", "definitions": "A defect counts as named while its guests stay near their sites and no other atom leaves its own by most of a bond. Other defects of the same atoms, such as swaps, weren't searched in full. Charge transition levels are thermodynamic, between the lowest shapes and spins found at each charge, and include the weakly screened energy of charging a sheet in vacuum. Of the band gaps, only the screened hybrid's and G₀W₀'s have that energy too, so a level just beyond another method's edge (a negative depth) can be inside a free sheet's gap. The screened hybrid's depths can be a few tenths of an eV too large, as its gap is mostly wider than G₀W₀'s and lacks spin–orbit coupling. A substrate or a dielectric would narrow the gap, and make donors and acceptors shallower. A carrier spreads over the cell if its mean weight on the outer half of the atoms is over 60% of that on all. A charge that is only such a carrier isn't counted, and a method that doesn't hold a charge has no value for its levels. A defect that is positive at mid-gap acts as a donor, and one that is negative as an acceptor, while a neutral one may still be a deep trap. There two charges are given where a level lies within 0.1 eV, and a neutral defect's spread carrier counts as given up. The screening length is 2π times the in-plane polarisability. One-electron levels are Kohn–Sham eigenvalues above that method's valence band, aligned by the far atoms with no charge correction. They're among the ten bands on either side of the last filled one, less those that spread over the cell. Without spin or spin–orbit coupling each holds two electrons. HSE06's solid reservoirs have r²SCAN+rVV10's cells, which are scaled to its own minimum unless they hold layers, chains or molecules. In a limit that is rich in one of the host's elements, the monolayer sets the other's, and no further compound is considered. A method in which the monolayer is unstable against its elements has no such limits. Heights count from the bent sheet, and nearest atoms are in Å from the defect's middle, with z along the normal. Moments are Hirshfeld's. A small v is a vacancy.", "notes": ["At the charge +2, r²SCAN+rVV10 didn't hold a further hole at the defect."], "host_values": {"lattice_constants_Å": {"HSE06": [3.159], "r²SCAN+rVV10": [3.17], "rev-vdW-DF2": [3.173]}, "bonds_in_HSE06_Å": {"W–S": [2.4]}, "band_gap_eV": {"HSE06": 2.36, "screened hybrid": 2.93, "r²SCAN+rVV10": 1.97, "rev-vdW-DF2": 1.86, "r²SCAN+rVV10 with spin–orbit coupling": 1.71, "G₀W₀ from r²SCAN, on HSE06's structure": 2.7}, "valence_band_from_the_vacuum_eV": {"HSE06": -6.11, "screened hybrid": -6.43, "r²SCAN+rVV10": -5.95, "rev-vdW-DF2": -5.93, "r²SCAN+rVV10 with spin–orbit coupling": -5.72}, "static_screening_length_in_r²SCAN+rVV10_Å": 37.7, "formation_energy_eV_per_formula_unit": {"HSE06": -2.74, "r²SCAN+rVV10": -2.55, "rev-vdW-DF2": -2.49}}, "formation_energy_when_neutral_eV": {"from bcc Nb, graphite, bcc W and α-S": {"HSE06": 3.4, "r²SCAN+rVV10": 3.21, "rev-vdW-DF2": 3.23, "r²SCAN+rVV10 in the large cell": 3.21}, "on the two limits": "They are lower bounds, since a guest's own compounds with the host's elements may form first, which can raise them by several eV.", "W-rich, with Nb from bcc Nb and C from graphite": {"HSE06": 2.02, "r²SCAN+rVV10": 1.94, "rev-vdW-DF2": 1.99}, "S-rich, with Nb from bcc Nb and C from graphite": {"HSE06": 0.65, "r²SCAN+rVV10": 0.66, "rev-vdW-DF2": 0.74}}, "energy_to_part_it_into_its_two_neutral_defects_eV": {"HSE06": 0.01, "r²SCAN+rVV10": -0.04, "rev-vdW-DF2": -0.05}, "charge_with_the_Fermi_level_at_mid_gap": {"HSE06": "-1", "screened hybrid": "-1", "r²SCAN+rVV10": "-1", "rev-vdW-DF2": "-1"}, "charges_stable_within_the_gap": {"HSE06": [0, -1], "screened hybrid": [1, 0, -1, -2]}, "charge_transition_levels": [{"transition": "(+1/0)", "from_the_vacuum_eV": {"HSE06": -6.2, "screened hybrid": -6.23, "r²SCAN+rVV10": -6.16, "rev-vdW-DF2": -6.16, "r²SCAN+rVV10 with spin–orbit coupling": -6.08, "r²SCAN+rVV10 in the large cell": -6.16}, "above_the_valence_band_eV": {"HSE06": -0.08, "screened hybrid": 0.2, "r²SCAN+rVV10": -0.2, "rev-vdW-DF2": -0.23, "r²SCAN+rVV10 with spin–orbit coupling": -0.36, "r²SCAN+rVV10 in the large cell": -0.21}, "below_the_conduction_band_eV": {"HSE06": 2.45, "screened hybrid": 2.73, "r²SCAN+rVV10": 2.18, "rev-vdW-DF2": 2.1, "r²SCAN+rVV10 with spin–orbit coupling": 2.07, "r²SCAN+rVV10 in the large cell": 2.18}}, {"transition": "(0/-1)", "from_the_vacuum_eV": {"HSE06": -5.29, "screened hybrid": -5.3, "r²SCAN+rVV10": -5.27, "rev-vdW-DF2": -5.32, "r²SCAN+rVV10 with spin–orbit coupling": -5.22, "r²SCAN+rVV10 in the large cell": -5.28}, "above_the_valence_band_eV": {"HSE06": 0.82, "screened hybrid": 1.13, "r²SCAN+rVV10": 0.69, "rev-vdW-DF2": 0.61, "r²SCAN+rVV10 with spin–orbit coupling": 0.5, "r²SCAN+rVV10 in the large cell": 0.68}, "below_the_conduction_band_eV": {"HSE06": 1.54, "screened hybrid": 1.8, "r²SCAN+rVV10": 1.29, "rev-vdW-DF2": 1.25, "r²SCAN+rVV10 with spin–orbit coupling": 1.21, "r²SCAN+rVV10 in the large cell": 1.3}}, {"transition": "(-1/-2)", "from_the_vacuum_eV": {"HSE06": -3.62, "screened hybrid": -3.69, "r²SCAN+rVV10": -3.65, "rev-vdW-DF2": -3.63, "r²SCAN+rVV10 with spin–orbit coupling": -3.65, "r²SCAN+rVV10 in the large cell": -3.66}, "above_the_valence_band_eV": {"HSE06": 2.49, "screened hybrid": 2.75, "r²SCAN+rVV10": 2.3, "rev-vdW-DF2": 2.3, "r²SCAN+rVV10 with spin–orbit coupling": 2.08, "r²SCAN+rVV10 in the large cell": 2.29}, "below_the_conduction_band_eV": {"HSE06": -0.13, "screened hybrid": 0.18, "r²SCAN+rVV10": -0.33, "rev-vdW-DF2": -0.44, "r²SCAN+rVV10 with spin–orbit coupling": -0.37, "r²SCAN+rVV10 in the large cell": -0.32}}], "agreement_of_the_methods": "HSE06, r²SCAN+rVV10 and rev-vdW-DF2 agree on the sign of the formation energy from the elements, and span 0.19 eV, or 6% of the largest. HSE06, screened hybrid, r²SCAN+rVV10 and rev-vdW-DF2 agree on its charge at mid-gap. From the vacuum, the 4 functionals' (+1/0) levels span 0.07 eV, or 3% of HSE06's gap. From the vacuum, the 4 functionals' (0/-1) levels span 0.05 eV, or 2% of HSE06's gap. From the vacuum, the 4 functionals' (-1/-2) levels span 0.07 eV, or 3% of HSE06's gap.", "states": [{"charge": 1, "method": "HSE06", "net_spin_μB": 0, "structure": "One Nb lies 0.06 Å sideways from a site of W, with 1 C at 2.19 Å, 5 S at 2.42 (×4) and 2.47 Å and 6 W at 3.12 (×2), 3.21 (×2) and 3.30 (×2) Å. One C lies 0.98 Å inwards and 0.23 Å sideways from a site of S, with 2 W at 1.96 Å, 1 S at 2.15 Å and 1 Nb at 2.19 Å. The two sites are 2.40 Å apart. The Nb and the C are 2.20 Å apart.", "Bader_charges_e": ["Nb +1.76", "C -1.01"], "one_electron_levels_in_the_gap_eV": {"HSE06": ["0.62: empty, 46% on W, 29% on S, 15% on Nb, 10% on C", "1.98: empty, 69% on W, 27% on S", "2.15: empty, 43% on S, 30% on W, 25% on C"], "r²SCAN+rVV10 with spin–orbit coupling": ["0.13 (×2): empty", "1.02 (×2): empty"]}, "charge_correction_eV": 0.78, "nearest_atoms": ["Nb 0.00 -1.06 -0.04", "C 0.00 1.06 0.53", "W -1.72 1.76 -0.10", "W 1.72 1.76 -0.10", "S 0.00 0.86 -1.61", "S 1.63 -1.89 1.53", "S -1.63 -1.89 1.53", "S 1.63 -1.95 -1.60", "S -1.63 -1.95 -1.60", "S -1.58 3.54 1.51", "S 1.58 3.54 1.51", "W 1.60 -3.74 0.00", "W -1.60 -3.74 0.00", "S 3.19 0.83 1.53", "S -3.19 0.83 1.53", "W 3.21 -0.98 -0.04", "W -3.21 -0.98 -0.04", "W 0.00 4.49 -0.03", "S -1.61 3.60 -1.61", "S 1.61 3.60 -1.61"], "next_states_found": [{"higher_by_eV": {"HSE06": 0.13}, "net_spin_μB": 2, "structure": "One Nb lies 0.05 Å along the normal and 0.06 Å sideways from a site of W, with 1 C at 2.11 Å, 5 S at 2.43 (×4) and 2.49 Å and 6 W at 3.13 (×2), 3.21 (×2) and 3.29 (×2) Å. One C lies 0.85 Å inwards and 0.09 Å sideways from a site of S, with 2 W at 2.00 Å and 1 Nb at 2.11 Å. The two sites are 2.40 Å apart. The Nb and the C are 2.11 Å apart."}]}, {"charge": 0, "method": "HSE06", "net_spin_μB": 1, "structure": "One Nb lies on a site of W, with 1 C at 2.13 Å, 5 S at 2.44 (×4) and 2.49 Å and 6 W at 3.16 (×2) and 3.20 (×4) Å. One C lies 0.77 Å inwards and 0.12 Å sideways from a site of S, with 2 W at 1.98 Å and 1 Nb at 2.13 Å. The two sites are 2.40 Å apart. The Nb and the C are 2.12 Å apart.", "largest_moments_μB": ["Nb 0.24", "W 0.11", "W 0.09", "C 0.08", "W 0.08", "W 0.07", "W 0.06"], "Bader_charges_e": ["Nb +1.74", "C -1.03"], "one_electron_levels_in_the_gap_eV": {"HSE06": ["0.09: up, filled, 59% on W, 29% on S, 8% on Nb", "1.61: up, empty, 39% on S, 32% on C, 27% on W", "0.71: down, empty, 46% on W, 28% on S, 15% on Nb, 11% on C", "1.67: down, empty, 39% on S, 31% on C, 28% on W"], "r²SCAN+rVV10 with spin–orbit coupling": ["0.22: empty", "1.00 (×2): empty"]}, "nearest_atoms": ["Nb -0.01 -0.98 -0.08", "C 0.01 0.98 0.74", "W 1.61 1.79 -0.09", "W -1.61 1.78 -0.09", "S 1.61 -1.86 1.52", "S -1.61 -1.86 1.52", "S -1.64 -1.92 -1.62", "S 1.64 -1.92 -1.61", "S 0.00 0.90 -1.70", "S 1.56 3.58 1.51", "S -1.56 3.58 1.51", "S 3.14 0.85 1.51", "S -3.14 0.85 1.51", "W -1.60 -3.71 -0.02", "W 1.60 -3.71 -0.02", "W -3.19 -0.96 -0.04", "W 3.20 -0.97 -0.04", "W 0.00 4.54 -0.04"]}, {"charge": -1, "method": "HSE06", "net_spin_μB": 0, "structure": "One Nb lies on a site of W, with 1 C at 2.05 Å, 5 S at 2.45 (×4) and 2.50 Å and 6 W at 3.16 (×2) and 3.18 (×4) Å. One C lies 0.69 Å inwards from a site of S, with 2 W at 2.01 Å and 1 Nb at 2.05 Å. The two sites are 2.40 Å apart. The Nb and the C are 2.07 Å apart.", "Bader_charges_e": ["Nb +1.72", "C -1.05"], "one_electron_levels_in_the_gap_eV": {"HSE06": ["0.03: filled, 54% on W, 33% on S, 9% on Nb", "0.21 (×2): filled, 58% on W, 29% on S, 8% on Nb, 5% on C", "1.71: empty, 38% on S, 30% on C, 28% on W"], "r²SCAN+rVV10 with spin–orbit coupling": ["0.17 (×2): filled", "1.08 (×2): empty"]}, "charge_correction_eV": 0.79, "nearest_atoms": ["Nb 0.00 -0.93 -0.09", "C 0.00 0.93 0.81", "W 1.56 1.82 -0.10", "W -1.56 1.82 -0.10", "S 1.60 -1.84 1.52", "S -1.61 -1.84 1.52", "S 1.64 -1.89 -1.62", "S -1.64 -1.89 -1.62", "S 0.00 0.94 -1.75", "S 3.11 0.88 1.49", "S -3.11 0.88 1.50", "S -1.55 3.61 1.50", "S 1.55 3.61 1.50", "W 1.60 -3.68 -0.02", "W -1.60 -3.68 -0.02", "W 3.18 -0.95 -0.04", "W -3.18 -0.95 -0.04"]}, {"charge": -2, "method": "HSE06", "net_spin_μB": 1, "structure": "One Nb lies 0.05 Å sideways from a site of W, with 1 C at 2.09 Å, 5 S at 2.45 (×4) and 2.48 Å and 6 W at 3.09 (×2), 3.17 (×2) and 3.21 (×2) Å. One C lies 0.56 Å inwards and 0.05 Å sideways from a site of S, with 2 W at 2.03 Å and 1 Nb at 2.09 Å. The two sites are 2.40 Å apart. The Nb and the C are 2.09 Å apart.", "largest_moments_μB": ["C 0.48", "S 0.07"], "Bader_charges_e": ["Nb +1.72", "C -1.11"], "one_electron_levels_in_the_gap_eV": {"HSE06": ["0.09: up, filled, 54% on W, 33% on S, 8% on Nb, 5% on C", "0.31: up, filled, 60% on W, 29% on S, 7% on Nb", "0.34: up, filled, 54% on W, 28% on S, 9% on C, 9% on Nb", "1.05: up, filled, 35% on S, 34% on W, 24% on C, 7% on Nb", "0.18: down, filled, 53% on W, 34% on S, 11% on Nb", "0.33: down, filled, 61% on W, 29% on S, 7% on Nb", "0.43: down, filled, 46% on W, 28% on S, 15% on Nb, 11% on C", "2.34: down, empty, 39% on S, 33% on W, 25% on C"], "r²SCAN+rVV10 with spin–orbit coupling": ["0.06: filled", "0.13: filled", "0.29: filled", "0.33: filled", "0.84: filled", "1.68: empty"]}, "charge_correction_eV": 3.19, "nearest_atoms": ["Nb 0.00 -0.91 -0.09", "C 0.00 0.91 0.94", "W -1.53 1.77 -0.09", "W 1.53 1.77 -0.09", "S 1.59 -1.85 1.53", "S -1.58 -1.85 1.53", "S 1.63 -1.91 -1.63", "S -1.63 -1.91 -1.62", "S 0.00 0.91 -1.77", "S 3.10 0.86 1.50", "S -3.09 0.86 1.50", "S -1.55 3.57 1.51", "S 1.55 3.57 1.50", "W 1.59 -3.70 -0.02", "W -1.59 -3.70 -0.02", "W 3.17 -0.97 -0.04", "W -3.17 -0.97 -0.04"]}], "run_times": ["r²SCAN+rVV10 single point in our DFT code (48 atoms): 13 s on 4 vCPUs (AMD EPYC).", "r²SCAN+rVV10 rough relaxations of the search, up to eight in turn, in our DFT code, 15 runs (48 atoms): 54 to 924 s each on 4 vCPUs (AMD EPYC 9755).", "relaxations with a learned potential, and not DFT (48 atoms): 3 s on one shared H100.", "relaxations with the learned potential PET-MAD, and not DFT (48 atoms): 97 s on 16 vCPUs (AMD EPYC).", "r²SCAN+rVV10 single point in our DFT code, 6 runs (108 atoms): 21 to 121 s each on 16 vCPUs (AMD EPYC, AMD EPYC 9755, Intel Xeon 6975P-C, Intel Xeon Platinum 8488C).", "r²SCAN+rVV10 relaxation in our DFT code, 10 runs (108 atoms): 88 to 230 s each on 16 vCPUs (AMD EPYC 9755, Intel Xeon 6975P-C, Intel Xeon Platinum 8488C).", "HSE06 single point in our DFT code (108 atoms): 15 s on one H200.", "HSE06 relaxation in our DFT code, 10 runs (108 atoms): 11 to 26 s each on one H100.", "HSE06 search for a lower electronic state in our DFT code, 4 runs (108 atoms): 30 to 55 s each on one H100.", "r²SCAN+rVV10 search for a lower electronic state in our DFT code, 4 runs (108 atoms): 247 to 599 s each on 16 vCPUs (AMD EPYC 9755, Intel Xeon 6975P-C).", "screened hybrid single point in our DFT code (108 atoms): 20 s on one H200.", "screened hybrid single point with a search for a lower electronic state in our DFT code, 4 runs (108 atoms): 34 to 80 s each on one H100.", "rev-vdW-DF2 single point in our DFT code (108 atoms): 19 s on 16 vCPUs (AMD EPYC).", "rev-vdW-DF2 relaxation with a search for a lower electronic state in our DFT code, 4 runs (108 atoms): 78 to 320 s each on 16 vCPUs (AMD EPYC 9755, Intel Xeon 6975P-C, Intel Xeon Platinum 8259CL).", "r²SCAN+rVV10 spin–orbit single point in our DFT code (108 atoms): 9 s on one H200.", "r²SCAN+rVV10 spin–orbit single point with a search for a lower electronic state in our DFT code, 4 runs (108 atoms): 17 to 33 s each on one H100.", "r²SCAN+rVV10 single point in our DFT code (243 atoms): 12 s on one H100.", "r²SCAN+rVV10 relaxation in our DFT code, 4 runs (243 atoms): 15 to 30 s each on one H100."]}